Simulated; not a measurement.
{"formula": "BaGeTeO6", "space_group": "P312", "property": "point defect", "of": {"defect": "Al on Ge's site"}, "method": {"name": "DD-RSH-CAM supercell at one k-point, with the atoms held where r²SCAN left them after a search in PBEsol, and corrected for its size", "program": "VASP 6.6.1, with our DFT code for the band gap and the permittivities, and pydefect 0.10.1 for the correction", "known_error": "Four deep acceptors' levels were 0.4 to 1.2 eV deeper than measured."}, "notes": ["Charges from +1 to −1 were calculated, in a supercell of 72 atoms whose images lie 10.2 Å apart. There, at one mean-value k-point, away from Γ, VASP relaxed eleven defect structures with PBEsol, and then, with r²SCAN, the best at each charge that the defect held. A relaxation stops, often at its first step in the second functional, once it is predicted to gain under 4 meV more in the first or 8 meV in the second, and that gain is counted. One that runs out of steps may have up to 50 meV left. The size correction (after Kumagai and Oba) uses a static permittivity of 7.8 to 10.6 by axis.", "VASP then ran DD-RSH-CAM on four of the defect's structures and on the perfect cell, with the atoms held. Those are the states that were stable in r²SCAN or might become so, and the hybrid hasn't tested any other charge. The valence-band top is the perfect cell's highest level, moved by r²SCAN's step from its k-point to the true top, and the gap of 7.1 eV is DD-RSH-CAM's by our DFT code. These values leave out spin–orbit coupling, which hardly changes the ground state's gap. DD-RSH-CAM's share of exact exchange falls from 100% at short range to 31% at long range, which is the inverse of the crystal's electronic permittivity, and is half way between at 0.3 Å.", "This Al has no valence electron left to give once the defect's charge is −1, so at +1 the further holes are on the host's atoms. Only the nearest neighbours are listed, so longer bonds may be left out.", "The remaining notes are on the crystal's structure and ground state.", "The gap in r²SCAN is typically 20 to 30% too narrow, by our tests."], "caution": "Some of these results are doubtful; see the notes after them.", "structure": {"cell": {"a": 5.11, "c": 5.848}, "sites": [["Ba", "1a", 0, 0, 0], ["Ge", "1d", "1/3", "2/3", 0.5], ["Te", "1f", "2/3", "1/3", 0.5], ["O", "6l", 0.0039, 0.3885, 0.6856]], "relaxed_in": "r²SCAN", "starting_structure": "a calculated one, made by putting other elements into a structure from the Materials Project or the Crystallography Open Database and relaxing it with the learned potential PET-OMat"}, "values": {"host_band_gap_eV": 7.06, "stable_charges": [1, 0, -1], "further_charges_may_be_stable": true, "transition_levels": [{"charges": "+1/0", "above_valence_band_eV": 1.92, "below_conduction_band_eV": 5.14}, {"charges": "0/-1", "above_valence_band_eV": 2.79, "below_conduction_band_eV": 4.26}]}, "ground_state": {"method": "r²SCAN", "program": "our DFT code", "energy_above_hull_meV_per_atom": 0, "magnetic_order": "none"}, "notes_on_the_results": {"notes": ["As the Fermi level rises through the gap, the defect's charge goes from +1 to 0, then −1. (+1/0) lies 1.92 eV above the valence-band top and 5.14 eV below the conduction-band bottom. (0/−1) lies 2.79 eV above the valence-band top and 4.26 eV below the conduction-band bottom.", "Counting from the valence-band top, the study from r²SCAN's energies, in HSE06's gap of 5.0 eV, has (0/−1) at 1.92 eV. That puts (0/−1) 3.10 eV below HSE06's conduction-band bottom. That study's energy at a charge of 0 isn't plain r²SCAN's, whose self-interaction tends to spread a carrier. The trapped hole's energy is taken from its orbital, as calculated in the same structure without that carrier.", "At a charge of −1, it has 6 O at 1.91 Å, where Ge had 6 O at 1.91 Å. At a charge of 0, with one unpaired electron and 89% of the atoms' spin on two O, it has 6 O at 1.86 to 1.94 Å, where Ge had 6 O at 1.91 Å. At a charge of +1, it has 6 O at 1.81 to 1.96 Å, where Ge had 6 O at 1.91 Å, and lies 0.3 Å off the site, and two O have formed a bond of 1.57 Å.", "At a charge of 0, DD-RSH-CAM leaves a force of 0.9 eV/Å, net of any in the perfect cell, on an atom, so that state might gain up to some tenths of an eV by relaxing. With self-interaction taken out, the study in r²SCAN traps a hole 1.92 eV from the valence-band top, at a charge of 0. Methods can differ by half an eV or more on such a carrier, even on one structure.", "No starting structure put a second hole into the first one's distortion, so a state with two may lie lower than any here, which would deepen its level or add one.", "In the study in r²SCAN, the last hole at a charge of +1 is bound hardly more deeply, if at all, than one that traps itself in the perfect crystal, which gains 0.95 eV with its self-interaction avoided. So it may belong or pass to the host, and that charge may not be stable. In our tests on nine oxides of Zn, Cd or main-group metals, DD-RSH-CAM's gap was always wider than the measured one, by 0.7 eV on average. So this gap may be too wide, and levels may lie nearer one edge or both than is given.", "Another form of this crystal is 3 meV per atom lower, so this one may be unstable to a distortion that this supercell can't hold."]}, "run_times": {"this_property": ["Our DFT code, r²SCAN DFPT permittivity and Born charges with their ground state (9 atoms, 81 k-points, further k-points of its own for the field's response): 18 s on 4 vCPUs (AMD EPYC).", "Our DFT code, RPA@r²SCAN dielectric matrix at one q-point with its ground state (9 atoms, 3 k-points, 1,187 empty bands, 150 eV screening cutoff): 12 s on 16 vCPUs (Intel Xeon).", "Our DFT code, DD-RSH-CAM single point (9 atoms, 4×4×4 k-mesh): 28 s on 16 vCPUs (Intel Xeon).", "Our DFT code, DD-RSH-CAM's screened stand-in single point with band energies (9 atoms, 4×4×4 k-mesh, bands at 1 k-point): 33 s on 16 vCPUs (Intel Xeon).", "Our DFT code, r²SCAN single point (9 atoms, 81 k-points): 8 s on 4 vCPUs (Intel Xeon).", "Our DFT code, HSE06 single point with band energies (9 atoms, 4×4×4 k-mesh, bands at 1 k-point): 23 s on 16 vCPUs (AMD EPYC).", "Our DFT code, r²SCAN single point with band energies (9 atoms, 180 k-points, bands at 4 k-points): 15 s on 4 vCPUs (AMD EPYC).", "Our DFT code, r²SCAN DFPT Γ-point phonons, permittivity and Born charges with their ground state (9 atoms, 81 k-points, further k-points of its own for the field's response): 20 s on 16 vCPUs (AMD EPYC).", "pydefect, finite-size charge corrections, 19 runs: 2 to 3 s each on 4 vCPUs, summing to 43 s.", "Its runs, timed or not, include those on the perfect crystal, and the semilocal search for the defect's structures."]}}